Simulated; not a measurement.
{"material": "amorphous Hf₄₆Ti₂₉Al₁₄Si₁₁ oxide", "family": "amorphous high-κ oxides", "design": {"base": "Hf", "second": "Al", "second_percent": 14, "third": "Si", "third_percent": 11, "fourth": "Ti", "fourth_percent": 29, "nitrogen": 0}, "nominal_atomic_percent": {"Al": 4.78, "Hf": 15.7, "O": 65.87, "Si": 3.75, "Ti": 9.9}, "method": "One cell of this glass, which learned potentials quenched from the melt and DFT then relaxed. One cell's values scatter about the glass's. Springs kept the hot anions from pairing. So fast a quench leaves more disorder than a real glass has, and the composition may really crystallise or unmix. VASP then calculated the cells in r²SCAN+rVV10 at one k-point, without spin. A cell counts as relaxed if no force is over 0.15 eV/Å. A learned potential proposes how the ions follow a strain or a field, and directions in which it slides are pinned. That can leave one cell's modulus a fifth too high. The moduli are Voigt's averages, an upper bound. Neighbours are counted within 1.32 times the cation's usual distance to its three nearest anions, and their means are over the cations. The mean bond length averages each kind of bond's median. The formation energy is from the elements' crystals and molecules, whose runs had their own cutoff and k-meshes, with no correction. The electrons' responses are plain r²SCAN's. The spectrum is of independent electrons on a finer mesh, with the empty bands raised by HSE06's shift. Tauc's line is fitted where α is 30,000 to 200,000 per cm, and no gap is given where it ends well below the cells' lowest transitions. The index is at 633 nm, from ε∞ in a finite field, with that spectrum's dispersion.", "check_against_measurements": {"summary": "Against measurements on dense films and bulk glasses of oxides and oxynitrides, this method's mean error, and its root-mean-square error in a change, were: density 1% low and 5% (45 cases); Young's modulus 18% low and 21% (29 cases); index 1% high and 3% (34 cases); dielectric constant κ 3% low and 37% (76 cases); Tauc gap 13% low and 23% (31 cases, and 1 with no value). Over amorphous materials of all sorts, they were 1% high and 2% for 50 bond lengths, and 1% high and 13% for 53 coordination numbers. No formation energy or thermal conductivity was compared.", "properties": {"density": {"bar": "met", "least_change_taken_as_resolved": "12%"}, "Young's modulus": {"bar": "missed, with an error in a change of 21% (23% among films), against a bar of 11% and 64% for predicting no change", "least_change_taken_as_resolved": "26%"}, "refractive index": {"bar": "missed, with an error in a change of 4.1% among films, against a bar of 3.5% and 19% for predicting no change", "least_change_taken_as_resolved": "7%"}, "dielectric constant κ": {"bar": "missed, with an error in a change of 37% (45% among films), against a bar of 15% and 90% for predicting no change", "least_change_taken_as_resolved": "57%"}, "Tauc gap": {"bar": "missed, with an error in a change of 23%, against a bar of 9% and 39% for predicting no change", "least_change_taken_as_resolved": "26%"}, "mean bond length": {"bar": "missed, with an error in a change of 2.7% among films, against a bar of 2% and 22% for predicting no change", "least_change_taken_as_resolved": "4%"}, "mean coordination number": {"bar": "missed, with an error in a change of 13% (15% among films), against a bar of 10% and 69% for predicting no change", "least_change_taken_as_resolved": "17%"}}}, "atoms_in_the_cell": {"Al": 4, "Hf": 16, "O": 66, "Si": 4, "Ti": 10}, "density_g_per_cm3": 6.559, "youngs_modulus_gpa": 126.124, "mean_coordination": 5.735, "mean_bond_length_angstrom": 2.002, "formation_energy_ev_per_atom": -3.441, "static_dielectric_constant": 18.017, "refractive_index": 2.094, "tauc_gap_ev": 4.148, "bulk_modulus_gpa": 104.954, "shear_modulus_gpa": 48.52, "electronic_dielectric_constant": 4.224, "hse06_gap_between_levels_at_gamma_ev": 4.161, "failures": [], "structure_from_the_learned_potential": {"cubic_cell_side_angstrom": 10.562, "positions_angstrom": {"Al": [[4.822, 10.26, 9.081], [7.909, 9.585, 8.405], [9.178, 7.446, 6.078], [8.707, 10.128, 5.472]], "Hf": [[1.795, 6.297, 0.642], [5.972, 8.954, 6.315], [5.005, 6.635, 9.022], [2.724, 4.477, 8.468], [3.655, 4.215, 5.156], [5.674, 1.283, 1.067], [2.964, 2.84, 2.423], [10.475, 3.624, 0.594], [0.077, 4.747, 3.74], [6.55, 5.449, 6.577], [0.689, 1.107, 7.72], [7.427, 6.96, 3.205], [10.491, 1.393, 3.84], [3.466, 7.679, 3.934], [6.56, 0.921, 4.257], [8.713, 2.534, 6.229]], "O": [[6.285, 5.24, 2.543], [5.156, 7.201, 0.478], [0.037, 7.644, 0.475], [3.559, 1.025, 1.574], [1.122, 5.146, 7.255], [2.985, 9.713, 4.202], [4.399, 8.571, 8.421], [6.366, 7.181, 7.571], [7.46, 1.138, 0.181], [0.69, 9.712, 8.571], [10.115, 0.783, 5.981], [10.364, 2.875, 2.52], [8.665, 0.645, 3.863], [3.105, 6.532, 8.158], [3.021, 10.446, 8.908], [5.359, 9.916, 0.171], [5.086, 4.931, 7.885], [3.173, 3.476, 6.82], [7.252, 8.583, 1.824], [8.016, 8.376, 9.665], [9.43, 6.5, 7.579], [9.936, 8.775, 5.031], [8.26, 3.786, 1.247], [4.19, 2.394, 4.273], [7.322, 3.074, 4.778], [2.663, 6.092, 5.253], [1.039, 4.945, 9.812], [3.408, 8.771, 1.985], [3.303, 5.966, 2.137], [1.436, 7.884, 6.808], [1.634, 10.54, 0.61], [3.567, 5.281, 10.261], [5.378, 5.115, 5.055], [2.165, 0.856, 6.403], [8.152, 6.366, 1.06], [10.086, 1.88, 10.343], [4.418, 8.047, 5.627], [10.169, 2.876, 7.693], [7.098, 9.446, 4.713], [4.602, 1.563, 9.803], [6.309, 5.069, 10.259], [7.576, 0.91, 6.153], [2.007, 1.313, 3.548], [5.621, 10.491, 2.651], [5.402, 7.573, 3.2], [8.363, 8.929, 6.855], [0.464, 9.998, 2.98], [9.338, 7.798, 2.814], [2.08, 4.043, 3.802], [0.498, 5.268, 1.805], [8.672, 5.132, 3.515], [2.152, 8.01, 10.017], [1.988, 2.376, 8.853], [7.676, 6.82, 5.265], [6.672, 2.18, 2.591], [1.386, 7.633, 3.398], [6.266, 10.115, 8.065], [8.942, 0.424, 8.666], [9.052, 4.72, 9.762], [5.011, 0.232, 5.62], [10.562, 6.225, 5.263], [8.141, 4.289, 7.15], [1.875, 2.854, 0.779], [9.528, 9.996, 0.459], [4.635, 3.459, 1.482], [10.178, 3.155, 4.954]], "Si": [[0.033, 8.496, 3.543], [8.928, 0.787, 10.26], [1.368, 6.396, 6.201], [7.808, 5.006, 0.251]], "Ti": [[4.805, 5.344, 1.221], [5.393, 8.77, 1.632], [8.699, 8.134, 0.71], [2.532, 8.439, 8.263], [0.652, 9.28, 10.324], [7.379, 3.842, 3.032], [2.8, 1.336, 10.156], [3.34, 0.778, 5.082], [9.826, 4.864, 8.059], [2.405, 10.231, 2.401]]}}, "structure_relaxed_by_dft": {"cubic_cell_side_angstrom": 10.529, "positions_angstrom": {"Al": [[4.795, 10.254, 9.042], [7.882, 9.567, 8.373], [9.172, 7.415, 6.088], [8.676, 10.087, 5.447]], "Hf": [[1.776, 6.268, 0.61], [5.962, 8.916, 6.299], [4.987, 6.616, 8.988], [2.746, 4.417, 8.423], [3.664, 4.199, 5.137], [5.651, 1.307, 1.062], [2.942, 2.854, 2.416], [10.423, 3.616, 0.591], [0.065, 4.726, 3.722], [6.542, 5.413, 6.551], [0.676, 1.094, 7.714], [7.395, 6.966, 3.216], [10.457, 1.386, 3.853], [3.458, 7.653, 3.921], [6.534, 0.92, 4.243], [8.67, 2.525, 6.246]], "O": [[6.259, 5.238, 2.516], [5.129, 7.186, 0.463], [0.038, 7.606, 0.477], [3.544, 1.04, 1.568], [1.162, 5.096, 7.204], [2.996, 9.697, 4.18], [4.394, 8.551, 8.389], [6.348, 7.141, 7.545], [7.443, 1.147, 0.182], [0.653, 9.667, 8.541], [10.079, 0.786, 5.961], [10.351, 2.868, 2.518], [8.629, 0.647, 3.84], [3.082, 6.522, 8.141], [2.987, 10.404, 8.896], [5.325, 9.907, 0.163], [5.047, 4.904, 7.841], [3.197, 3.406, 6.779], [7.219, 8.566, 1.813], [7.969, 8.362, 9.63], [9.471, 6.493, 7.594], [9.911, 8.746, 5.03], [8.231, 3.772, 1.273], [4.194, 2.385, 4.234], [7.269, 3.074, 4.808], [2.683, 6.07, 5.237], [1.006, 4.926, 9.73], [3.384, 8.748, 1.968], [3.279, 5.933, 2.118], [1.433, 7.863, 6.763], [1.61, 0.0, 0.615], [3.551, 5.247, 10.215], [5.388, 5.099, 5.004], [2.153, 0.807, 6.395], [8.127, 6.348, 1.07], [10.088, 1.86, 10.302], [4.395, 8.024, 5.619], [10.153, 2.877, 7.677], [7.078, 9.388, 4.674], [4.577, 1.578, 9.759], [6.283, 5.059, 10.219], [7.546, 0.88, 6.134], [1.995, 1.326, 3.538], [5.596, 10.473, 2.639], [5.376, 7.554, 3.183], [8.334, 8.894, 6.835], [0.47, 9.967, 2.979], [9.298, 7.797, 2.804], [2.063, 4.032, 3.814], [0.497, 5.246, 1.787], [8.626, 5.137, 3.513], [2.164, 7.988, 9.995], [1.98, 2.364, 8.808], [7.663, 6.792, 5.278], [6.648, 2.191, 2.596], [1.383, 7.596, 3.404], [6.242, 10.098, 8.039], [8.916, 0.443, 8.62], [9.018, 4.684, 9.751], [4.997, 0.224, 5.609], [10.527, 6.197, 5.249], [8.145, 4.3, 7.146], [1.876, 2.868, 0.754], [9.504, 9.956, 0.456], [4.632, 3.439, 1.471], [10.1, 3.153, 4.942]], "Si": [[0.034, 8.467, 3.54], [8.91, 0.785, 10.227], [1.376, 6.364, 6.172], [7.778, 4.986, 0.267]], "Ti": [[4.788, 5.326, 1.206], [5.366, 8.756, 1.61], [8.666, 8.116, 0.706], [2.536, 8.393, 8.214], [0.675, 9.231, 10.287], [7.328, 3.841, 3.066], [2.777, 1.343, 10.141], [3.335, 0.785, 5.078], [9.857, 4.848, 8.072], [2.392, 10.217, 2.397]]}}, "run_times": ["melt and quench on the learned potential PET-MAD-S 1.6 (with VASP's single points, to correct its pressure), 6 runs (100 to 102 atoms): 6,930 to 21,890 s each on 4 vCPUs (AMD EPYC).", "r²SCAN+rVV10 relaxation in VASP, 6 runs (100 to 102 atoms): 427 to 6,207 s each on 16 vCPUs (AMD EPYC, Intel Xeon).", "r²SCAN response to a field in VASP, 4 runs (100 to 102 atoms): 892 to 2,267 s each on 16 vCPUs (AMD EPYC, Intel Xeon).", "r²SCAN+rVV10 force constants in VASP, 4 runs (100 to 102 atoms): 647 to 1,504 s each on 16 vCPUs (AMD EPYC, Intel Xeon).", "r²SCAN+rVV10 elastic constants in VASP, 6 runs (100 to 102 atoms): 1,078 to 1,934 s each on 16 vCPUs (AMD EPYC, Intel Xeon).", "HSE06 levels in VASP, 4 runs (100 to 102 atoms): 191 to 322 s each on 16 vCPUs (AMD EPYC, Intel Xeon).", "r²SCAN optical spectrum in VASP, 4 runs (100 to 102 atoms): 603 to 1,036 s each on 16 vCPUs (AMD EPYC, Intel Xeon)."]}